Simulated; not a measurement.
{"material": "amorphous SiO₂/largely crystalline HfO₂ with an oxide layer of 75% Ge and 25% Al", "family": "dipole layers between amorphous silica and largely crystalline hafnia", "design": {"dopant": "Ge", "codopant": "Al", "share": 25}, "added_cations_1e14_per_cm2": {"Al": 1.81, "Ge": 5.44}, "method": "Learned potentials made this structure. NEP89 quenched the two films, and PET-MAD relaxed them, and then, with every mass set to 25 u, melted the middle of the stack at 5000 K, held it at 3200 K for 4.5 ps, cooled it to 1400 K in 9 ps and then to 100 K, and relaxed it. r²SCAN at 500 eV (PAW, Γ point, dipole correction) then relaxed it for up to 12 steps, towards 0.12 eV/Å. Atoms tagged 0 stayed where the potentials put them, and those tagged 2 moved as one body. The undoped stacks' and crystalline oxides' values were calculated beforehand in the DFT code, with the same PAW files. A threshold shift is the vacuum step of a blank, which is the same stack with a layer of HfO₂, less this stack's.", "check_against_measurements": "This method missed its check: for six elements, differences between mean shifts were 0.32 V off, where 0.25 was allowed and predicting no change gives 0.44. That supports a large change's direction, and not its size. The other quantities are unchecked. Measured with Al alone, in other stacks: +40 mV for each 10¹⁴/cm² (Suarez-Segovia et al., IEEE Electron Device Letters), and +0.12 V for 0.56 nm of its oxide (Zheng et al., IEEE Transactions on Electron Devices, 2022). No measured shift was compared for Ge.", "limits": "There is no silicon channel, gate metal or fixed charge, and the layer was put at the interface by hand. The potentials have no explicit long-range electrostatics. PET-MAD's energies favour large dipoles more than r²SCAN's do, so it probably exaggerates differences between layers. The slab's free faces can set its gap. The melt's height is fixed by an assumed volume for each oxide, which the added thickness mostly repeats.", "note": "This is one small glass. Its step scatters from glass to glass by 0.6 to 1.2 V, depending on the layer, so only the mean of many is a prediction. A state's shares are as the DFT code divides it among the atoms, and another division would give other shares.", "zero_of_the_shifts": "The blank only adds HfO₂ to HfO₂, which should shift nothing, yet its vacuum step lies 0.26 ± 0.05 V from that of the stack with no layer, for an unknown cause. So the zero of these shifts is unsure by about that much, and those from the blank were mostly more negative than the measured ones.", "threshold_shift_of_all_cells_V": {"mean": 0.017, "standard_error": 0.077, "cells": 126, "mean_from_the_stack_with_no_layer": 0.277}, "r2SCAN": {"vacuum_step_hafnia_less_silica_eV": -0.454, "slab_gap_eV": 3.839, "highest_filled_state_shares": {"O": 0.96, "Si": 0.0, "Hf": 0.04, "Ge": 0.0, "Al": 0.0}, "lowest_empty_state_shares": {"O": 0.61, "Si": 0.08, "Hf": 0.08, "Ge": 0.2, "Al": 0.03}, "threshold_shift_V": -0.573, "largest_force_left_eV_per_angstrom": 0.11, "dopants": {"Al": {"effective_coordination_number": 3.76, "oxygen_bond_angstrom": 1.761, "share_of_its_oxygens_on_Si": 0.38, "share_of_its_oxygens_on_Hf": 0.38}, "Ge": {"effective_coordination_number": 4.09, "oxygen_bond_angstrom": 1.776, "share_of_its_oxygens_on_Si": 0.21, "share_of_its_oxygens_on_Hf": 0.71}}, "Si_O_Si_bridges": 44, "oxygens_on_one_Si": 8, "O_O_bonds": 0}, "structure_from_the_learned_potentials": {"cell_angstrom": [10.5, 10.5, 29.0], "elements": "O Si O Si O O O O O O Si O Si O O O O Si O Si O O O Si O O Si O O O O Si Si Si O O Si O Si O O O O O O O Si Si Si O Si O Si Si O Si O O O O Si O Si Si O O O O O O Si O O Hf O O O O O O O Hf O O Hf O O Hf Hf Hf Hf O O O O O Hf O O O O O Hf O Hf Hf Hf O Hf O Hf Hf O O O Hf O Hf Hf O O O O Hf O O O O O O Hf O O Hf O O Hf O O Hf Hf O O O Ge Ge O O O Al Ge O O O Ge O O Al O O O O Ge O O O Ge", "tags": "10001100010110110101101110011001111100011100111000100111100001000000010011211212221112221112221121211221212112211211211221221222211222112112221111111111111111111111111", "positions_angstrom": [[1.503, 3.668, 9.806], [8.499, 0.38, 6.458], [6.005, 5.307, 8.05], [9.253, 5.872, 6.993], [7.237, 1.462, 12.904], [6.958, 3.678, 9.951], [2.183, 1.842, 8.239], [8.112, 10.235, 7.901], [0.698, 2.908, 6.319], [5.903, 9.132, 9.367], [9.8, 2.844, 7.166], [8.712, 5.485, 10.59], [1.023, 2.171, 9.308], [5.594, 0.103, 7.432], [4.268, 2.218, 13.886], [0.561, 4.419, 13.073], [1.512, 9.627, 7.908], [6.202, 8.336, 10.719], [10.091, 1.973, 8.502], [8.974, 6.928, 9.92], [4.299, 3.978, 9.646], [7.318, 10.379, 5.446], [7.017, 0.822, 9.93], [2.924, 4.131, 10.482], [6.743, 2.978, 15.156], [7.854, 5.862, 6.161], [1.434, 7.113, 6.144], [4.788, 1.023, 16.461], [2.884, 8.302, 9.828], [1.994, 0.681, 5.878], [9.397, 4.352, 7.532], [0.647, 8.114, 11.87], [1.117, 0.648, 12.012], [3.691, 1.897, 12.459], [0.028, 7.295, 13.144], [6.308, 9.441, 12.021], [5.011, 2.874, 6.243], [5.503, 6.865, 5.943], [4.252, 7.87, 5.951], [7.141, 4.072, 12.527], [2.232, 7.728, 12.111], [0.443, 9.683, 12.091], [9.069, 6.907, 8.257], [4.816, 9.271, 5.235], [10.352, 7.592, 10.539], [2.868, 5.723, 10.76], [10.118, 3.138, 12.853], [2.5, 8.381, 8.299], [2.096, 2.129, 6.634], [8.59, 2.023, 6.436], [3.308, 7.249, 10.981], [5.71, 4.23, 5.662], [5.738, 3.947, 8.927], [8.003, 4.132, 11.118], [9.294, 3.174, 11.419], [7.437, 2.92, 13.701], [3.032, 3.235, 11.816], [1.685, 7.072, 7.764], [0.053, 6.23, 6.025], [9.991, 10.393, 6.152], [1.025, 9.971, 6.378], [4.826, 1.41, 11.388], [6.66, 10.376, 8.614], [6.28, 5.552, 6.45], [3.852, 8.416, 7.418], [5.303, 1.534, 5.361], [3.381, 3.003, 6.209], [5.571, 2.79, 7.788], [1.128, 8.597, 5.549], [2.655, 0.637, 12.482], [5.718, 0.02, 5.809], [2.946, 6.941, 5.458], [0.961, 0.0, 20.171], [8.536, 9.974, 16.487], [6.383, 9.249, 21.945], [5.642, 3.714, 17.404], [9.501, 6.846, 18.376], [6.38, 4.002, 21.946], [8.039, 5.256, 20.075], [8.133, 3.676, 23.757], [8.133, 8.928, 23.758], [4.631, 5.117, 22.24], [9.7, 9.459, 14.96], [6.768, 2.311, 19.09], [9.93, 1.177, 19.494], [9.882, 9.25, 21.942], [1.139, 1.234, 23.705], [8.131, 10.365, 22.232], [9.783, 4.85, 19.121], [2.266, 3.958, 18.355], [7.605, 2.968, 17.267], [9.885, 1.276, 21.751], [4.633, 1.234, 23.704], [2.879, 4.003, 21.947], [9.724, 9.909, 18.191], [1.286, 2.196, 18.896], [4.633, 10.364, 22.233], [2.875, 10.029, 18.269], [1.13, 3.674, 23.765], [3.768, 2.742, 19.282], [7.724, 8.092, 19.816], [6.382, 6.526, 21.755], [2.881, 7.78, 23.336], [8.279, 0.039, 20.146], [2.881, 2.527, 23.332], [2.802, 0.921, 19.593], [9.882, 2.53, 23.333], [2.997, 6.081, 17.527], [4.573, 2.988, 15.694], [1.127, 8.927, 23.759], [1.132, 5.115, 22.239], [9.887, 8.472, 19.662], [8.231, 7.806, 16.137], [2.884, 1.28, 21.745], [4.993, 8.067, 19.46], [2.865, 8.105, 18.462], [4.628, 3.674, 23.76], [6.336, 6.561, 19.66], [4.133, 6.656, 15.492], [9.885, 3.999, 21.946], [8.125, 1.237, 23.702], [2.167, 6.173, 14.962], [1.138, 6.487, 23.709], [1.131, 10.366, 22.232], [9.014, 3.102, 14.037], [2.886, 6.53, 21.752], [2.88, 9.255, 21.95], [9.881, 6.526, 21.755], [8.134, 6.486, 23.71], [5.053, 4.923, 19.938], [6.381, 9.704, 19.623], [6.38, 1.277, 21.746], [4.633, 8.924, 23.758], [6.383, 7.778, 23.337], [8.529, 1.387, 16.593], [9.247, 2.928, 18.791], [9.882, 7.782, 23.334], [1.059, 4.805, 19.996], [4.679, 0.128, 20.147], [6.38, 2.529, 23.33], [8.134, 5.116, 22.237], [4.632, 6.484, 23.714], [6.682, 9.855, 17.657], [4.395, 8.452, 16.661], [6.398, 0.755, 11.568], [9.296, 7.805, 14.559], [6.5, 6.451, 17.677], [10.189, 6.359, 15.338], [6.604, 9.758, 15.105], [0.749, 5.859, 13.945], [1.268, 6.361, 16.599], [1.24, 7.888, 19.645], [8.537, 4.762, 17.148], [4.938, 7.389, 11.13], [8.156, 6.466, 17.213], [7.919, 7.695, 13.505], [1.424, 8.028, 16.968], [6.444, 8.572, 13.786], [4.784, 4.929, 15.153], [0.659, 4.906, 17.403], [1.013, 1.092, 10.472], [7.668, 7.74, 10.467], [5.398, 3.366, 19.138], [2.867, 3.304, 16.643], [0.374, 1.725, 12.934], [5.013, 7.663, 14.081], [5.347, 9.914, 16.399]]}, "structure_after_r2SCAN": {"cell_angstrom": [10.5, 10.5, 29.0], "elements": "O Si O Si O O O O O O Si O Si O O O O Si O Si O O O Si O O Si O O O O Si Si Si O O Si O Si O O O O O O O Si Si Si O Si O Si Si O Si O O O O Si O Si Si O O O O O O Si O O Hf O O O O O O O Hf O O Hf O O Hf Hf Hf Hf O O O O O Hf O O O O O Hf O Hf Hf Hf O Hf O Hf Hf O O O Hf O Hf Hf O O O O Hf O O O O O O Hf O O Hf O O Hf O O Hf Hf O O O Ge Ge O O O Al Ge O O O Ge O O Al O O O O Ge O O O Ge", "tags": "10001100010110110101101110011001111100011100111000100111100001000000010011211212221112221112221121211221212112211211211221221222211222112112221111111111111111111111111", "positions_angstrom": [[1.48, 3.705, 9.739], [8.499, 0.38, 6.458], [6.005, 5.307, 8.05], [9.253, 5.872, 6.993], [7.13, 1.462, 12.875], [6.94, 3.665, 9.947], [2.183, 1.842, 8.239], [8.112, 10.235, 7.901], [0.698, 2.908, 6.319], [5.926, 9.096, 9.323], [9.8, 2.844, 7.166], [8.723, 5.44, 10.58], [1.019, 2.186, 9.301], [5.594, 0.103, 7.432], [4.225, 2.216, 13.801], [0.432, 4.363, 13.015], [1.512, 9.627, 7.908], [6.187, 8.303, 10.683], [10.091, 1.973, 8.502], [8.963, 6.892, 9.915], [4.289, 3.996, 9.627], [7.318, 10.379, 5.446], [6.974, 0.819, 9.924], [2.9, 4.133, 10.445], [6.591, 2.968, 15.117], [7.854, 5.862, 6.161], [1.434, 7.113, 6.144], [4.585, 1.037, 16.381], [2.873, 8.299, 9.828], [1.994, 0.681, 5.878], [9.397, 4.352, 7.532], [0.598, 8.091, 11.841], [1.062, 0.625, 12.004], [3.629, 1.857, 12.398], [-0.1, 7.286, 13.069], [6.246, 9.414, 11.97], [5.011, 2.874, 6.243], [5.503, 6.865, 5.943], [4.252, 7.87, 5.951], [7.1, 4.087, 12.517], [2.179, 7.71, 12.098], [0.391, 9.662, 12.019], [9.069, 6.907, 8.257], [4.816, 9.271, 5.235], [10.343, 7.567, 10.488], [2.842, 5.715, 10.756], [10.012, 3.061, 12.853], [2.5, 8.381, 8.299], [2.096, 2.129, 6.634], [8.59, 2.023, 6.436], [3.278, 7.239, 10.985], [5.71, 4.23, 5.662], [5.738, 3.947, 8.927], [7.974, 4.109, 11.12], [9.211, 3.088, 11.408], [7.324, 2.911, 13.687], [2.968, 3.185, 11.741], [1.685, 7.072, 7.764], [0.053, 6.23, 6.025], [9.991, 10.393, 6.152], [1.025, 9.971, 6.378], [4.736, 1.323, 11.322], [6.66, 10.376, 8.614], [6.28, 5.552, 6.45], [3.852, 8.416, 7.418], [5.303, 1.534, 5.361], [3.381, 3.003, 6.209], [5.571, 2.79, 7.788], [1.128, 8.597, 5.549], [2.59, 0.605, 12.495], [5.718, 0.02, 5.809], [2.946, 6.941, 5.458], [0.607, -0.017, 20.048], [8.274, 9.925, 16.382], [6.024, 9.239, 21.822], [5.387, 3.699, 17.328], [9.174, 6.82, 18.309], [6.021, 3.993, 21.823], [7.683, 5.234, 19.951], [7.774, 3.666, 23.634], [7.774, 8.918, 23.635], [4.272, 5.107, 22.117], [9.454, 9.415, 14.856], [6.443, 2.237, 18.994], [9.577, 1.112, 19.328], [9.522, 9.241, 21.818], [0.78, 1.224, 23.582], [7.772, 10.356, 22.108], [9.458, 4.833, 19.046], [1.935, 3.866, 18.25], [7.348, 2.933, 17.208], [9.526, 1.266, 21.627], [4.274, 1.224, 23.581], [2.52, 3.994, 21.824], [9.404, 9.797, 18.101], [0.963, 2.142, 18.719], [4.274, 10.354, 22.109], [2.537, 10.006, 18.144], [0.771, 3.664, 23.642], [3.461, 2.684, 19.153], [7.361, 8.068, 19.715], [6.023, 6.517, 21.632], [2.522, 7.77, 23.213], [7.933, 0.026, 20.016], [2.522, 2.518, 23.209], [2.469, 0.876, 19.477], [9.523, 2.52, 23.21], [2.763, 6.1, 17.419], [4.344, 3.009, 15.629], [0.768, 8.918, 23.636], [0.773, 5.105, 22.116], [9.56, 8.414, 19.605], [7.987, 7.751, 16.036], [2.525, 1.271, 21.621], [4.636, 8.04, 19.329], [2.552, 8.09, 18.375], [4.269, 3.664, 23.637], [5.982, 6.546, 19.536], [3.925, 6.633, 15.433], [9.526, 3.99, 21.822], [7.766, 1.228, 23.579], [1.964, 6.121, 14.879], [0.779, 6.477, 23.585], [0.772, 10.357, 22.108], [8.906, 3.029, 14.034], [2.527, 6.52, 21.629], [2.521, 9.245, 21.827], [9.522, 6.516, 21.632], [7.775, 6.476, 23.587], [4.702, 4.888, 19.808], [6.052, 9.691, 19.508], [6.021, 1.267, 21.623], [4.274, 8.914, 23.635], [6.024, 7.768, 23.214], [8.315, 1.328, 16.628], [8.933, 2.921, 18.733], [9.523, 7.773, 23.211], [0.745, 4.756, 19.886], [4.33, 0.092, 20.024], [6.021, 2.519, 23.207], [7.775, 5.106, 22.114], [4.273, 6.474, 23.591], [6.412, 9.808, 17.545], [4.123, 8.476, 16.528], [6.324, 0.725, 11.547], [9.088, 7.746, 14.484], [6.18, 6.449, 17.544], [9.955, 6.295, 15.216], [6.376, 9.736, 15.0], [0.555, 5.82, 13.868], [1.059, 6.316, 16.511], [0.924, 7.872, 19.536], [8.252, 4.736, 17.063], [4.918, 7.358, 11.081], [7.851, 6.434, 17.133], [7.718, 7.609, 13.424], [1.129, 7.993, 16.848], [6.257, 8.502, 13.728], [4.604, 4.92, 15.065], [0.383, 4.897, 17.318], [1.019, 1.128, 10.479], [7.644, 7.681, 10.45], [5.094, 3.321, 19.05], [2.609, 3.322, 16.511], [0.284, 1.66, 12.939], [4.813, 7.615, 13.994], [5.097, 9.913, 16.281]]}, "run_times": ["melt and quench of 2 cells with the learned potential PET-MAD, 64 runs (167 atoms): 1,915 to 5,042 s each on 4 vCPUs (AMD EPYC, Intel Xeon).", "r²SCAN relaxation, 128 runs (167 atoms): 102 to 1,306 s each on 16 vCPUs (AMD EPYC, Intel Xeon).", "HSE06 single point, 4 runs (167 atoms): 376 to 426 s each on 16 vCPUs (AMD EPYC)."]}